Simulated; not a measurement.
{"material": "amorphous Al₅₉Nb₄₁ oxide", "family": "amorphous high-κ oxides", "design": {"base": "Al", "second": "Nb", "second_percent": 41, "third": null, "third_percent": 0, "fourth": null, "fourth_percent": 0, "nitrogen": 0}, "nominal_atomic_percent": {"Al": 20.27, "Nb": 14.09, "O": 65.64}, "method": "One cell of this glass, which learned potentials quenched from the melt and DFT then relaxed. One cell's values scatter about the glass's. Springs kept the hot anions from pairing. So fast a quench leaves more disorder than a real glass has, and the composition may really crystallise or unmix. VASP then calculated the cells in r²SCAN+rVV10 at one k-point, without spin. A cell counts as relaxed if no force is over 0.15 eV/Å. A learned potential proposes how the ions follow a strain or a field, and directions in which it slides are pinned. That can leave one cell's modulus a fifth too high. The moduli are Voigt's averages, an upper bound. Neighbours are counted within 1.32 times the cation's usual distance to its three nearest anions, and their means are over the cations. The mean bond length averages each kind of bond's median. The formation energy is from the elements' crystals and molecules, whose runs had their own cutoff and k-meshes, with no correction. The electrons' responses are plain r²SCAN's. The spectrum is of independent electrons on a finer mesh, with the empty bands raised by HSE06's shift. Tauc's line is fitted where α is 30,000 to 200,000 per cm, and no gap is given where it ends well below the cells' lowest transitions. The index is at 633 nm, from ε∞ in a finite field, with that spectrum's dispersion.", "check_against_measurements": {"summary": "Against measurements on dense films and bulk glasses of oxides and oxynitrides, this method's mean error, and its root-mean-square error in a change, were: density 1% low and 5% (45 cases); Young's modulus 18% low and 21% (29 cases); index 1% high and 3% (34 cases); dielectric constant κ 3% low and 37% (76 cases); Tauc gap 13% low and 23% (31 cases, and 1 with no value). Over amorphous materials of all sorts, they were 1% high and 2% for 50 bond lengths, and 1% high and 13% for 53 coordination numbers. No formation energy or thermal conductivity was compared.", "properties": {"density": {"bar": "met", "least_change_taken_as_resolved": "12%"}, "Young's modulus": {"bar": "missed, with an error in a change of 21% (23% among films), against a bar of 11% and 64% for predicting no change", "least_change_taken_as_resolved": "26%"}, "refractive index": {"bar": "missed, with an error in a change of 4.1% among films, against a bar of 3.5% and 19% for predicting no change", "least_change_taken_as_resolved": "7%"}, "dielectric constant κ": {"bar": "missed, with an error in a change of 37% (45% among films), against a bar of 15% and 90% for predicting no change", "least_change_taken_as_resolved": "57%"}, "Tauc gap": {"bar": "missed, with an error in a change of 23%, against a bar of 9% and 39% for predicting no change", "least_change_taken_as_resolved": "26%"}, "mean bond length": {"bar": "missed, with an error in a change of 2.7% among films, against a bar of 2% and 22% for predicting no change", "least_change_taken_as_resolved": "4%"}, "mean coordination number": {"bar": "missed, with an error in a change of 13% (15% among films), against a bar of 10% and 69% for predicting no change", "least_change_taken_as_resolved": "17%"}}}, "atoms_in_the_cell": {"Al": 20, "Nb": 14, "O": 65}, "density_g_per_cm3": 4.044, "youngs_modulus_gpa": 119.281, "mean_coordination": 5.088, "mean_bond_length_angstrom": 1.886, "formation_energy_ev_per_atom": -3.041, "static_dielectric_constant": 14.615, "refractive_index": 1.951, "tauc_gap_ev": 4.303, "bulk_modulus_gpa": 86.859, "shear_modulus_gpa": 46.92, "electronic_dielectric_constant": 3.67, "hse06_gap_between_levels_at_gamma_ev": 4.3, "failures": [], "structure_from_the_learned_potential": {"cubic_cell_side_angstrom": 10.566, "positions_angstrom": {"Al": [[8.705, 9.887, 1.919], [4.549, 9.708, 6.002], [5.423, 8.001, 4.124], [2.131, 0.651, 5.55], [9.85, 4.088, 6.85], [4.033, 10.12, 0.149], [2.205, 4.492, 1.631], [1.297, 6.577, 3.72], [6.662, 8.298, 0.458], [9.803, 10.536, 4.451], [1.404, 8.585, 5.571], [6.595, 0.611, 4.241], [1.775, 4.069, 5.755], [9.25, 10.52, 9.687], [8.027, 4.784, 2.602], [4.189, 2.606, 9.651], [7.333, 5.357, 7.112], [4.898, 4.859, 3.214], [2.972, 9.264, 2.855], [4.24, 6.932, 1.323]], "Nb": [[6.431, 4.767, 0.07], [1.054, 2.201, 8.447], [10.471, 3.197, 3.482], [10.077, 7.45, 8.048], [8.752, 7.217, 4.51], [2.716, 7.94, 8.897], [8.162, 1.66, 6.754], [7.245, 8.82, 7.736], [4.176, 5.998, 6.08], [4.895, 2.829, 6.388], [3.524, 1.995, 3.417], [10.149, 4.508, 0.036], [10.263, 7.919, 0.664], [6.397, 1.075, 1.121]], "O": [[2.188, 8.154, 3.973], [10.564, 4.239, 5.188], [9.476, 5.756, 7.54], [3.398, 3.998, 6.574], [4.717, 4.143, 10.309], [8.126, 0.511, 8.217], [7.507, 0.424, 2.71], [2.706, 0.263, 3.723], [3.626, 6.695, 7.78], [1.891, 2.557, 4.654], [2.465, 2.53, 9.589], [2.813, 2.842, 1.963], [5.126, 6.161, 4.309], [6.481, 8.695, 9.37], [9.93, 2.057, 6.694], [5.094, 2.35, 8.138], [5.676, 4.777, 6.535], [8.992, 6.184, 2.986], [6.802, 7.108, 7.326], [9.944, 3.404, 9.199], [3.293, 7.214, 10.465], [6.758, 2.723, 0.462], [8.245, 0.376, 5.253], [5.377, 9.879, 4.431], [3.666, 5.439, 2.052], [5.881, 6.698, 0.646], [8.04, 5.846, 5.474], [8.643, 3.466, 3.542], [1.23, 7.804, 7.258], [3.586, 9.536, 9.087], [6.492, 1.999, 5.508], [6.325, 4.665, 2.3], [0.991, 3.953, 7.393], [10.469, 3.321, 1.525], [1.226, 4.889, 3.05], [0.106, 0.807, 9.21], [7.037, 5.081, 8.984], [8.336, 4.737, 0.849], [7.154, 8.047, 4.044], [0.899, 8.095, 9.643], [5.621, 9.682, 0.924], [4.422, 3.524, 4.218], [9.022, 8.276, 6.667], [0.597, 10.183, 5.447], [2.782, 9.746, 1.228], [10.323, 1.372, 3.531], [7.99, 0.282, 0.359], [1.402, 4.972, 0.158], [3.995, 1.331, 5.598], [5.969, 9.954, 7.004], [1.961, 1.384, 7.146], [0.74, 7.26, 1.97], [8.246, 8.256, 1.189], [4.394, 8.093, 2.637], [4.653, 1.217, 0.073], [0.149, 7.269, 4.92], [9.724, 6.434, 10.037], [10.159, 9.819, 0.754], [8.081, 3.646, 7.008], [2.441, 5.746, 5.197], [9.046, 8.81, 9.066], [9.451, 9.218, 3.391], [4.615, 7.894, 5.763], [2.825, 9.634, 6.18], [5.311, 1.444, 2.838]]}}, "structure_relaxed_by_dft": {"cubic_cell_side_angstrom": 10.575, "positions_angstrom": {"Al": [[8.716, 9.903, 1.919], [4.55, 9.716, 6.01], [5.426, 8.009, 4.126], [2.131, 0.644, 5.558], [9.847, 4.078, 6.861], [4.035, 10.146, 0.149], [2.209, 4.5, 1.64], [1.309, 6.585, 3.724], [6.666, 8.297, 0.461], [9.804, 10.542, 4.459], [1.409, 8.588, 5.573], [6.596, 0.615, 4.242], [1.77, 4.08, 5.757], [9.26, 10.52, 9.687], [8.036, 4.789, 2.605], [4.2, 2.614, 9.662], [7.336, 5.362, 7.122], [4.905, 4.859, 3.221], [2.986, 9.272, 2.862], [4.245, 6.933, 1.321]], "Nb": [[6.442, 4.765, 0.068], [1.061, 2.203, 8.46], [10.488, 3.197, 3.489], [10.086, 7.448, 8.059], [8.758, 7.221, 4.522], [2.719, 7.965, 8.905], [8.158, 1.65, 6.763], [7.251, 8.819, 7.731], [4.184, 6.012, 6.088], [4.893, 2.841, 6.383], [3.527, 1.988, 3.426], [10.158, 4.515, 0.033], [10.267, 7.92, 0.679], [6.408, 1.076, 1.122]], "O": [[2.2, 8.16, 3.976], [10.568, 4.244, 5.198], [9.471, 5.752, 7.553], [3.393, 3.991, 6.573], [4.721, 4.152, 10.318], [8.136, 0.493, 8.227], [7.515, 0.422, 2.716], [2.706, 0.262, 3.735], [3.627, 6.714, 7.78], [1.888, 2.565, 4.652], [2.478, 2.535, 9.597], [2.825, 2.855, 1.978], [5.13, 6.168, 4.314], [6.512, 8.668, 9.374], [9.922, 2.056, 6.698], [5.09, 2.361, 8.137], [5.675, 4.78, 6.537], [8.994, 6.197, 2.981], [6.789, 7.111, 7.304], [9.957, 3.403, 9.203], [3.301, 7.249, 10.478], [6.774, 2.731, 0.456], [8.245, 0.357, 5.266], [5.378, 9.889, 4.435], [3.674, 5.445, 2.06], [5.888, 6.699, 0.656], [8.045, 5.845, 5.478], [8.657, 3.472, 3.544], [1.22, 7.807, 7.258], [3.588, 9.564, 9.095], [6.499, 1.997, 5.506], [6.333, 4.665, 2.306], [0.989, 3.948, 7.396], [10.485, 3.351, 1.543], [1.236, 4.898, 3.064], [0.102, 0.808, 9.217], [7.042, 5.095, 8.985], [8.35, 4.741, 0.851], [7.16, 8.058, 4.063], [0.897, 8.095, 9.644], [5.633, 9.698, 0.9], [4.427, 3.526, 4.226], [9.027, 8.288, 6.668], [0.596, 10.185, 5.444], [2.792, 9.782, 1.244], [10.32, 1.368, 3.542], [8.013, 0.286, 0.367], [1.404, 4.971, 0.166], [3.986, 1.333, 5.596], [5.965, 9.962, 7.015], [1.939, 1.38, 7.14], [0.751, 7.26, 1.977], [8.252, 8.271, 1.19], [4.405, 8.105, 2.63], [4.665, 1.228, 0.076], [0.154, 7.277, 4.917], [9.741, 6.436, 10.046], [10.178, 9.817, 0.747], [8.07, 3.641, 7.014], [2.446, 5.758, 5.206], [9.063, 8.808, 9.068], [9.46, 9.227, 3.388], [4.614, 7.907, 5.758], [2.825, 9.638, 6.192], [5.325, 1.445, 2.842]]}}, "run_times": ["melt and quench on the learned potential PET-MAD-S 1.6 (with VASP's single points, to correct its pressure), 6 runs (99 atoms): 4,131 to 8,561 s each on 4 vCPUs (AMD EPYC, Intel Xeon).", "r²SCAN+rVV10 relaxation in VASP, 6 runs (99 atoms): 363 to 1,526 s each on 16 vCPUs (AMD EPYC).", "r²SCAN response to a field in VASP, 4 runs (99 atoms): 1,070 to 2,387 s each on 16 vCPUs (AMD EPYC, Intel Xeon).", "r²SCAN+rVV10 force constants in VASP, 4 runs (99 atoms): 497 to 688 s each on 16 vCPUs (AMD EPYC).", "r²SCAN+rVV10 elastic constants in VASP, 6 runs (99 atoms): 537 to 1,365 s each on 16 vCPUs (AMD EPYC, Intel Xeon).", "HSE06 levels in VASP, 4 runs (99 atoms): 109 to 244 s each on 16 vCPUs (AMD EPYC, Intel Xeon).", "r²SCAN optical spectrum in VASP, 4 runs (99 atoms): 802 to 1,163 s each on 16 vCPUs (AMD EPYC, Intel Xeon)."]}